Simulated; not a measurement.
{"title": "Diffusion of B through Ti₂AlN, as an interstitial", "series": ["B in conducting nitrides, between the sites", "Light impurities in Ti₂AlN, between the sites"], "method": "Plane-wave PAW DFT in VASP 6.6.1, in a neutral periodic cell of the ideal crystal, of fixed size, with no spin–orbit coupling. The supercells have no spin, though PBEsol tested the guest's main structures for a moment. The learned potentials PET-OMat-S 1.0 and PET-MAD-S 1.6 proposed structures and shaped the optimiser's steps, and give none of the values. r²SCAN relaxed them with quicker settings: a coarse 2×2×2 k-mesh, a smearing of 0.2 eV, a cutoff of 400 eV, and softer PAW datasets, some with fewer semicore shells. Those also gave the guest's force constants, by central differences with the host held still. Its final energies are single points at 500 eV, with the recommended or harder datasets, on a 5×5×4 mesh in the coarse mesh's density (Harris's energy), extrapolated from a smearing of 0.1 eV to none. For those each structure was given any symmetry that it had within 0.1 Å, and stretched to those datasets' lattice, which was relaxed at 800 eV. r²SCAN+rVV10, PBEsol and RPBE gave single points at those structures on the coarse mesh, stretched to each one's own lattice (for r²SCAN+rVV10 only to first order, by the pressure), and take r²SCAN's correction for the mesh and its force constants. Each relaxed its own gases and elements.", "search": "Between them the potentials found 31 forms and tried 89 paths. r²SCAN's runs on those that could matter numbered 27 for single points, 1 for relaxations and 6 for searches for saddles. Each new saddle that converged was followed down to its ends. Twenty random cases were searched again, harder and from another seed but with the same potentials. They gave no path that was over 0.02 eV (1%) lower. The guest may push out a host atom that stays near, but the crystal has no other defect. In a real film, grain boundaries are often much faster than the lattice.", "definitions": "A migration barrier is the highest saddle of the lowest path found on which the guest can travel without end in those directions, over its lowest form. Directions are on the conventional cell's three axes. The diffusivity is a lone interstitial's, from harmonic transition-state theory for each hop found, summed over the crystal's network of them. It counts only the guest's own vibrations, and leaves out the host's, tunnelling, recrossing, expansion, melting and changes of phase. The theory fails where a barrier is under a few kT, and an error of 0.1 eV is 0.75 decades at 400 °C. The activation energy and D₀ are those of the tangent to ln D against 1/kT. The permeability is the interstitials' steady flux times a film's thickness, with 1 bar of each named gas on one side and no guest on the other. It assumes a dilute solution, surfaces in equilibrium with the gases, and that no compound of the guest forms, so under a reactive gas it's only a coefficient, to be scaled down to the guest's real activity. A relaxation volume is the defect's swelling of the crystal at a fixed shape: the rise in the cell's pressure times its volume, over the bulk modulus for an even scaling of the perfect crystal. A free crystal's can differ much where the crystal is anisotropic or its atoms shift under pressure, and a small one even in sign. The strain energy is roughly what the even swelling would release, and hasn't been taken off.", "known_errors": "The main method was set against measurements of B, C, N or O in compounds: 1 of its activation energies was off by 8% (0.17 eV too high). That had too few cases for a verdict. Any other quantity here is unchecked. In tests, a still finer mesh moved barriers by up to 0.04 eV (3%) in eight cases, harder datasets at 600 eV by up to 0.01 eV (1%) in six, and a self-consistent density by as much in five. The fine mesh's own correction can be 0.2 eV (about 10%), so the path that the coarse one chose may not be quite the lowest. The cell's size wasn't tested. Relaxation volumes come from the coarse mesh, and were up to 12% off for five interstitials, and probably about 20% for copper's vacancy, though one doubtful test gave 50%. A hop that seemed to lie well under the highest had only one single point, which can miss its top.", "host": {"name": "Ti₂AlN", "structure": "layered MAX phase", "space_group": "P6_3/mmc (194)", "r²SCAN lattice constants, Å": [2.98, 2.98, 13.623], "r²SCAN bulk modulus, under a uniform stretch with no relaxation, GPa": 186, "supercell": "128 sites, about 12 Å or more from their images", "formation energy, eV per atom": {"r²SCAN": -1.29, "r²SCAN+rVV10": -1.32, "PBEsol": -1.29, "RPBE": -1.06}, "r²SCAN mean Bader charges, e": {"Ti": 1.35, "Al": -0.84, "N": -1.85}}, "traps": "In r²SCAN, the Al vacancy binds this guest by 1.81 eV. In r²SCAN, the N vacancy binds this guest by 2.83 eV. In r²SCAN, the Ti vacancy binds this guest by 0.25 eV. That vacancy isn't a plain one: with the guest a host atom takes another element's site. Such traps lower the effective diffusivity, but not the steady permeation by interstitials.", "values": {"migration barrier within the (0 0 1) plane, eV": {"static": {"r²SCAN": 1.15, "r²SCAN+rVV10": 1.19, "PBEsol": 1.08, "RPBE": 0.95}, "with zero-point energies": {"r²SCAN": 1.14, "r²SCAN+rVV10": 1.18, "PBEsol": 1.07, "RPBE": 0.94}}, "migration barrier in all three dimensions, eV": {"static": {"r²SCAN": 5.04, "r²SCAN+rVV10": 5.12, "PBEsol": 4.63, "RPBE": 4.5}, "with zero-point energies": {"r²SCAN": 5.08, "r²SCAN+rVV10": 5.16, "PBEsol": 4.66, "RPBE": 4.53}}, "agreement": "r²SCAN, r²SCAN+rVV10, PBEsol and RPBE put the lowest static barrier from 0.95 to 1.19 eV, a spread of 21% of r²SCAN's value.", "diffusivity in the fastest direction": {"direction, in r²SCAN at 400 °C": "within the (0 0 1) plane", "log₁₀ D, with D in m²/s": {"100 °C": {"r²SCAN": -22.1, "r²SCAN+rVV10": -22.7, "PBEsol": -21.2, "RPBE": -19.4}, "400 °C": {"r²SCAN": -15.2, "r²SCAN+rVV10": -15.5, "PBEsol": -14.7, "RPBE": -13.7}, "800 °C": {"r²SCAN": -12.0, "r²SCAN+rVV10": -12.2, "PBEsol": -11.7, "RPBE": -11.1}}, "activation energy at 400 °C, eV": {"r²SCAN": 1.15, "r²SCAN+rVV10": 1.19, "PBEsol": 1.08, "RPBE": 0.95}, "log₁₀ D₀ at 400 °C, with D₀ in m²/s": {"r²SCAN": -6.6, "r²SCAN+rVV10": -6.6, "PBEsol": -6.6, "RPBE": -6.6}}, "diffusivity in the slowest direction": {"direction, in r²SCAN at 400 °C": "along [0 0 1]", "log₁₀ D, with D in m²/s": {"100 °C": {"r²SCAN": -74.0, "r²SCAN+rVV10": -75.0, "PBEsol": -68.4, "RPBE": -66.6}, "400 °C": {"r²SCAN": -43.4, "r²SCAN+rVV10": -44.0, "PBEsol": -40.3, "RPBE": -39.3}, "800 °C": {"r²SCAN": -29.3, "r²SCAN+rVV10": -29.7, "PBEsol": -27.4, "RPBE": -26.7}}, "activation energy at 400 °C, eV": {"r²SCAN": 5.07, "r²SCAN+rVV10": 5.14, "PBEsol": 4.65, "RPBE": 4.52}, "log₁₀ D₀ at 400 °C, with D₀ in m²/s": {"r²SCAN": -5.5, "r²SCAN+rVV10": -5.5, "PBEsol": -5.5, "RPBE": -5.5}}, "log₁₀ of the permeability in the fastest direction, in atoms m⁻¹ s⁻¹": {"under B₂H₆ and H₂": {"100 °C": {"r²SCAN": 2.0, "r²SCAN+rVV10": 3.2, "PBEsol": 1.1, "RPBE": 1.8}, "400 °C": {"r²SCAN": 13.3, "r²SCAN+rVV10": 13.9, "PBEsol": 12.8, "RPBE": 13.1}, "800 °C": {"r²SCAN": 18.6, "r²SCAN+rVV10": 19.0, "PBEsol": 18.3, "RPBE": 18.5}}}}, "the lowest form, in r²SCAN": {"form": "The guest lies 1.72 Å from the nearest site, which is one of Al.", "guest's nearest atoms' distances, Å": {"Al": [2.09, 2.09, 2.09], "Ti": [2.7, 2.7, 2.7, 2.7, 2.7, 2.7]}, "guest's Bader charge, e": -2.7, "guest's Bader volume, Å³": 19.4, "quanta of the guest's vibrations, meV": [22, 71, 71], "relaxation volume, Å³": -0.9, "strain energy of the fixed cell, eV": 0.0, "atoms around the guest (x y z from it, Å)": "Al -1.81 -1.05 0.00; Al 0.00 2.09 0.00; Al 1.81 -1.05 0.00; Ti -1.46 0.84 2.11; Ti 0.00 -1.68 2.11; Ti 1.46 0.84 2.11; Ti -1.46 0.84 -2.11; Ti 0.00 -1.68 -2.11; Ti 1.46 0.84 -2.11; N 0.00 0.00 3.36; N 0.00 0.00 -3.36"}, "the highest saddle for travel within the (0 0 1) plane, in r²SCAN": {"on a hop in which": "the guest moves 1.7 Å", "form": "The guest lies 1.54 Å from the nearest site, which is one of Al.", "guest's nearest atoms' distances, Å": {"Al": [2.05, 2.05, 2.24], "Ti": [2.19, 2.19]}, "guest's Bader charge, e": -2.3, "guest's Bader volume, Å³": 18.3, "quanta of the guest's vibrations across the path, meV": [60, 85], "relaxation volume, Å³": 4.8, "strain energy of the fixed cell, eV": 0.01, "atoms around the guest (x y z from it, Å)": "Al -0.49 1.99 0.00; Al 1.48 -1.42 0.00; Ti -0.38 -0.22 2.15; Ti -0.38 -0.22 -2.15; Al -1.94 -1.12 0.00; Al 2.62 1.51 0.00; Ti 1.10 2.37 2.22; Ti 2.60 -0.24 2.22; Ti 1.10 2.37 -2.22; Ti 2.60 -0.24 -2.22"}, "the highest saddle for travel in all three dimensions, in r²SCAN": {"on a hop in which": "the guest moves 1.4 Å", "form": "The guest lies 1.45 Å from the nearest site, which is one of Ti.", "guest's nearest atoms' distances, Å": {"N": [1.46, 1.46]}, "guest's Bader charge, e": 0.89, "guest's Bader volume, Å³": 4.9, "quanta of the guest's vibrations across the path, meV": [105, 134], "relaxation volume, Å³": 8.9, "strain energy of the fixed cell, eV": 0.03, "atoms around the guest (x y z from it, Å)": "N -0.73 -1.27 0.00; N 0.73 1.27 0.00; Ti 0.99 -0.57 1.56; Ti -0.99 0.57 -1.56; Ti -0.76 2.11 1.14; Ti -2.21 -0.39 1.14; Ti 0.76 -2.11 -1.14; Ti 2.21 0.39 -1.14; N -2.29 1.32 -0.08; N 2.29 -1.32 0.08; Ti -0.73 -3.03 1.20; Ti 2.26 2.14 1.20; Ti -2.26 -2.14 -1.20; Ti 0.73 3.03 -1.20"}, "path": {"about": "These hops can be repeated without end, with any steps between forms that differ by under 0.35 Å, which are taken to have no barrier and aren't listed. Energies here are r²SCAN's with the quicker settings, which can be 0.1 eV or more off, over form A, which is the lowest. A form with no energy wasn't fully relaxed in DFT, and its shape may be a learned potential's.", "forms": {"A": {"energy, eV": 0.0, "form": "The guest lies 1.72 Å from the nearest site, which is one of Al.", "guest's nearest atoms' distances, Å": {"Al": [2.09, 2.09, 2.09], "Ti": [2.7, 2.7, 2.7, 2.7, 2.7, 2.7]}}, "B": {"energy, eV": null, "form": "The guest lies 1.71 Å from the nearest site, which is one of Al.", "guest's nearest atoms' distances, Å": {"Al": [2.09, 2.09, 2.1], "Ti": [2.15, 2.16]}}}, "hops": [{"from": "A", "to": "B", "in which": "the guest moves 1.7 Å", "top, eV": 1.18}, {"from": "B", "to": "A", "in which": "the guest moves 1.7 Å", "top, eV": 1.18}]}, "run_times": ["a perfect crystal, relaxed in r²SCAN in VASP, 5 runs (1 to 12 atoms): 50 to 645 s each on 32 vCPUs (AMD EPYC, Intel Xeon).", "a perfect crystal, relaxed in PBEsol in VASP, 4 runs (1 to 12 atoms): 27 to 368 s each on 32 vCPUs (AMD EPYC, Intel Xeon).", "a perfect crystal, relaxed in RPBE in VASP, 4 runs (1 to 12 atoms): 27 to 439 s each on 32 vCPUs (AMD EPYC).", "a perfect crystal, relaxed in r²SCAN+rVV10 in VASP, 4 runs (1 to 12 atoms): 52 to 522 s each on 32 vCPUs (AMD EPYC, Intel Xeon).", "a reference gas, relaxed in r²SCAN in VASP, with its vibrations, 3 runs (2 to 8 atoms): 197 to 926 s each on 16 vCPUs (AMD EPYC).", "a reference gas, relaxed in PBEsol in VASP, with its vibrations, 3 runs (2 to 8 atoms): 131 to 347 s each on 16 vCPUs (AMD EPYC).", "a reference gas, relaxed in RPBE in VASP, with its vibrations, 3 runs (2 to 8 atoms): 90 to 338 s each on 16 vCPUs (AMD EPYC).", "a reference gas, relaxed in r²SCAN+rVV10 in VASP, with its vibrations, 3 runs (2 to 8 atoms): 550 to 2,376 s each on 16 vCPUs (AMD EPYC).", "single points in r²SCAN and r²SCAN+rVV10 in VASP, with Bader charges by critic2, and r²SCAN's levels on the fine mesh, 4 runs (128 to 129 atoms): 1,913 to 7,031 s each on 32 vCPUs (AMD EPYC, Intel Xeon).", "a PBEsol single point in VASP, on the coarse mesh, 4 runs (128 to 129 atoms): 815 to 959 s each on 16 vCPUs (AMD EPYC, Intel Xeon).", "a RPBE single point in VASP, on the coarse mesh, 4 runs (128 to 129 atoms): 1,022 to 1,532 s each on 16 vCPUs (AMD EPYC, Intel Xeon).", "a search for forms and paths with the learned potential PET-OMat-S 1.0, which only proposes structures (129 atoms): 754 s on 8 vCPUs (Intel Xeon).", "a search for forms and paths with the learned potential PET-MAD-S 1.6, which only proposes structures (129 atoms): 3,017 s on 8 vCPUs (AMD EPYC).", "the choice of the next runs, with any further paths from the learned potential PET-OMat-S 1.0, 7 runs: 2 to 22 s each on 4 vCPUs (AMD EPYC, Intel Xeon).", "a r²SCAN single point in VASP, to screen a proposed structure, 27 runs (129 atoms): 614 to 1,619 s each on 16 vCPUs (AMD EPYC, Intel Xeon).", "a r²SCAN relaxation in VASP, with the guest's force constants (129 atoms): 2,738 s on 32 vCPUs (AMD EPYC).", "a r²SCAN search for a saddle in VASP, with the guest's force constants and a descent to its ends, 5 runs (129 atoms): 2,262 to 6,921 s each on 32 vCPUs (AMD EPYC, Intel Xeon).", "a r²SCAN search for a saddle in VASP, from an elastic band, with the guest's force constants and a descent to its ends (129 atoms): 6,194 s on 32 vCPUs (AMD EPYC).", "PBEsol single points in VASP, with and without spin, 2 runs (129 atoms): 2,524 to 2,590 s each on 16 vCPUs (AMD EPYC)."]}